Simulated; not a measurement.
{"formula": "ZnFeP2O7", "space_group": "P-1", "property": "lattice thermal conductivity", "of": {"temperature_K": 600}, "method": {"name": "the phonons' Boltzmann equation with three-phonon, four-phonon and isotope scattering but none by spins, and wave-like tunnelling between branches, on forces from r²SCAN+U", "program": "The DFT code, phono3py 4.13 and FourPhonon 1.3, with our own scripts for the force constants", "known_error": "In our test of r²SCAN near 300 K on 7 crystals with such strongly damped phonons, it was typically a factor of 1.4 from the measured value, and mostly too low. None of those was a metal or a magnet, or held hydrogen."}, "notes": ["The crystal is taken as perfectly ordered, and any mixing of its elements on one kind of site, as in a solid solution, would usually lower the conductivity, and greatly if their masses differ widely.", "The conductivity is a mean over directions, for the perfect lattice as it is at 0 K, whether or not that survives to this temperature.", "The force constants were fitted to the forces in 70 randomly displaced supercells, with Born charges found by perturbation theory with PBEsol+U, on the crystal as relaxed in that, with a U of 3.5 eV on Fe.", "The forces are those of the antiferromagnetic state that was calculated, at 0 K. Heat that the spins carry is left out, and so is their scattering of phonons. That scattering would lower the lattice's part, above all where the spins are disordered. In our test at 300 K, MnF₂, MnO and MnTe, and NiO and Fe₂O₃ with a U, came out at 0.7 to 1.4 times their measured conductivities, but Cr₂O₃ at 3.4 times.", "The strongest bonds set the cubic forces' share, which says little of a loosely held atom.", "The carriers' medians are weighted by the heat that each mode carries, and that of the free path needn't be the product of the other two. These medians follow whichever modes still carry the heat, so more scattering can raise them.", "Branches are counted from the lowest at each wavevector.", "The phonons' mesh has 245 wavevectors, and a listed mode's share of the heat is that of all its equivalent wavevectors together. The modes nearest Γ also stand for the longer waves that the mesh misses, so their shares, and those of the lowest frequencies, depend on the mesh. The four-phonon rates are sampled at random, so the lifetime and share of a mode that is scattered mostly that way can be far off.", "Tunnelling between branches is in the conductivity, and is left out of the shares of the heat and of the medians.", "An element's sites are numbered in the order in which the structure lists them.", "The heat capacity and the diffusivity too are the vibrations' alone.", "Wavevectors q are in the reciprocal axes of the conventional cell.", "The remaining notes are on the crystal's structure and ground state.", "In our tests on oxides, the gap in r²SCAN with a U missed measured ones by 0.5 eV on average, and was about as often too wide as too narrow.", "r²SCAN+U can choose the wrong magnetic order, or give one to a crystal that really has none."], "caution": "Some of these results are doubtful; see the notes after them.", "structure": {"cell": {"a": 5.554, "b": 6.318, "c": 7.366, "alpha": 82.27, "beta": 86.44, "gamma": 72.38}, "sites": [["Zn", "2i", 0.1776, 0.3455, 0.3446], ["Fe", "2i", 0.2337, 0.8444, 0.8056], ["P", "2i", 0.2795, 0.8024, 0.3898], ["P", "2i", 0.3032, 0.3177, 0.9081], ["O", "2i", 0.1158, 0.6456, 0.4275], ["O", "2i", 0.1239, 0.0431, 0.3315], ["O", "2i", 0.1387, 0.5509, 0.8333], ["O", "2i", 0.1829, 0.1367, 0.8935], ["O", "2i", 0.3958, 0.3124, 0.0997], ["O", "2i", 0.4443, 0.7232, 0.2148], ["O", "2i", 0.4481, 0.7839, 0.5509]], "relaxed_in": "r²SCAN+U (U = 2.5 eV on Fe)", "starting_structure": "a calculated one from the Materials Project"}, "values": {"conductivity_W_per_m_K": 1.6, "conductivity_by_axis_W_per_m_K": {"a": 1.4, "b": 1.9, "c": 1.6}, "principal_conductivities_W_per_m_K": [1.4, 1.6, 1.9], "isotopically_pure_conductivity_W_per_m_K": 1.6, "conductivity_in_100_nm_grains_W_per_m_K": 1.6, "conductivity_by_axis_within_one_100_nm_grain_W_per_m_K": {"a": 1.4, "b": 1.8, "c": 1.5}, "frequency_below_which_heat_is_carried_in_100_nm_grains_cm-1": {"50%": 84, "90%": 478}, "percent_of_heat_by_the_lowest_three_branches_in_100_nm_grains": 49, "lattice_thermal_diffusivity_mm2_per_s": 0.51, "isochoric_heat_capacity_MJ_per_m3_K": 3.23, "heat_carriers": {"median_free_path_nm": 2.9, "median_speed_km_per_s": 2.8, "median_lifetime_ps": 1.1, "percent_of_heat_capacity_that_carries_half_the_heat": 0.98}, "frequency_below_which_heat_is_carried_cm-1": {"50%": 81, "90%": 416}, "percent_of_heat_by_frequency_cm-1": {"0 to 100": 63, "100 to 200": 17, "200 to 300": 6, "300 to 400": 4, "400 to 500": 1, "500 to 600": 3, "600 to 700": 0, "700 to 800": 0, "800 to 900": 0, "900 to 1000": 1, "over 1000": 4}, "percent_of_heat_by_branch": {"1": 22, "2": 21, "3": 9, "4": 11, "5": 2, "6": 1, "7 to 66": 34}, "modes_that_carry_the_most_heat": [{"branch": 1, "at": "q = (0, 1/7, 0)", "equivalent_wavevectors": 2, "frequency_cm-1": 26, "speed_km_per_s": 3.3, "lifetime_ps": 16, "percent_of_heat": 4.2}, {"branch": 2, "at": "q = (0, 1/7, 0)", "equivalent_wavevectors": 2, "frequency_cm-1": 32, "speed_km_per_s": 3.9, "lifetime_ps": 9.1, "percent_of_heat": 3.4}, {"branch": 1, "at": "q = (0, 0, 1/5)", "equivalent_wavevectors": 2, "frequency_cm-1": 28, "speed_km_per_s": 3.0, "lifetime_ps": 10, "percent_of_heat": 2.8}, {"branch": 4, "at": "q = (0, 1/7, 1/5)", "equivalent_wavevectors": 2, "frequency_cm-1": 81, "speed_km_per_s": 6.7, "lifetime_ps": 2.1, "percent_of_heat": 2.4}, {"branch": 4, "at": "q = (0, 1/7, −1/5)", "equivalent_wavevectors": 2, "frequency_cm-1": 84, "speed_km_per_s": 6.0, "lifetime_ps": 2.6, "percent_of_heat": 2.1}, {"branch": 3, "at": "q = (0, 0, 1/5)", "equivalent_wavevectors": 2, "frequency_cm-1": 60, "speed_km_per_s": 5.9, "lifetime_ps": 1.9, "percent_of_heat": 2.0}, {"branch": 1, "at": "q = (1/7, 0, 0)", "equivalent_wavevectors": 2, "frequency_cm-1": 28, "speed_km_per_s": 3.6, "lifetime_ps": 4.8, "percent_of_heat": 1.8}, {"branch": 2, "at": "q = (1/7, 0, −1/5)", "equivalent_wavevectors": 2, "frequency_cm-1": 46, "speed_km_per_s": 3.5, "lifetime_ps": 5.8, "percent_of_heat": 1.7}], "heat_capacity_weighted_anharmonic_linewidth_percent_of_frequency": 6.6, "cubic_forces_at_classical_thermal_displacements_percent_of_harmonic": 19, "four_phonon_percent_of_heat_carrying_phonons_scattering": 24, "tunnelling_percent_of_conductivity": 45}, "ground_state": {"method": "r²SCAN+U", "program": "dft", "energy_above_hull_meV_per_atom": 6, "magnetic_order": "antiferromagnetic"}, "notes_on_the_results": {"notes": ["The direction of the lowest principal value lies 28° from a.", "The conductivity would be 21% higher without four-phonon scattering, and unchanged in the relaxation-time approximation.", "Our own correction for the longest sound waves, which phono3py's mesh samples poorly, gives 8% of the conductivity.", "The grains' walls are taken to scatter every phonon. The conductivity in grains includes 0.74 W/(m K) of tunnelling, which was calculated again with the walls' scattering added to the modes' widths. The values by axis within one grain include tunnelling.", "Tunnelling isn't calculated again for the mean values without four-phonon scattering and with one isotope of each element, but is held at 0.74 W/(m K).", "By the fitted force constants, the lowest optical mode at Γ is 58 cm⁻¹, with 45% of its kinetic energy on O (19% on O6), 33% on Fe and 15% on Zn; and the lowest mode of the waves that double the cell, at q = (1/2, 0, 0), is 54 cm⁻¹, with 41% of its kinetic energy on O (15% on O6 and 10% on O4), 30% on Fe, 18% on Zn and 11% on P. A mode can be low because its atoms are heavy, so these shares needn't show which atom is held most loosely.", "At 600 K its phonons are strongly damped. Heat then also shifts their frequencies, which is left out, and can change the value by a third or more.", "A separate calculation of its harmonic spectrum, by frozen waves, found no imaginary mode at its own wavevectors."]}, "run_times": {"this_property": ["Drawing of randomly displaced supercells: 7 s on 4 vCPUs (AMD EPYC).", "r²SCAN+U single point, 74 runs (spin-polarised): from 33 s (132 atoms, 2 k-points) to 4.4 min (220 atoms, 4 k-points) on 16 vCPUs, summing to 2.2 h.", "PBEsol+U single point, 3 runs (44 atoms, spin-polarised): from 13 s (24 k-points) to 30 s (80 k-points) on 16 vCPUs (AMD EPYC), summing to 63 s.", "PBEsol+U search for the lowest filling of the orbitals (44 atoms, 8 k-points, spin-polarised, light settings): 89 s on 4 vCPUs (AMD EPYC).", "PBEsol+U relaxation (44 atoms, 24 k-points, spin-polarised, 9 steps): 35 s on 16 vCPUs (AMD EPYC).", "PBEsol+U single point with band energies, 2 runs (44 atoms, 80 k-points, spin-polarised): 40 s (bands at 22 k-points) and 68 s (bands at 93 k-points) on 16 vCPUs (AMD EPYC).", "PBEsol+U DFPT permittivity and Born charges with their ground state (44 atoms, 24 k-points, 32-point k-mesh for the field's response in a reduced basis, spin-polarised): 11 min on 16 vCPUs (AMD EPYC).", "phono3py and FourPhonon, phonon Boltzmann transport with three-phonon scattering and randomly sampled four-phonon processes, after a fit of force constants to given forces (22 atoms, 245 three-phonon q-points): 18 min on 16 vCPUs (AMD EPYC).", "Together these used 44 vCPU-hours."]}}